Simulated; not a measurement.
{"formula": "C13H17NO", "space_group": "P2_1", "property": "electric field gradients and quadrupole couplings", "method": {"name": "r²SCAN+rVV10", "program": "dft", "known_error": "In our tests on 74 crystals, 83 quadrupole couplings of various elements lay typically 10% from the measured ones, and within 25% four times in five, though small ones can be far off."}, "notes": ["The gradients are for atoms at rest. Vzz is the tensor's principal value of largest size. A coupling is the size of eQVzz/h, for the isotope's tabulated quadrupole moment Q (Stone, IAEA, INDC(NDS)-0833, 2021). A site's number counts its element's sites in the structure's order.", "Our tests had no ²H, and no ¹⁴N in a molecule. Where water or a CH₃, NH₃ or NH₄ group turns, a measured coupling is an average, and can be far smaller.", "The remaining notes are on the crystal's structure and ground state.", "In a crystal of molecules, the gap in r²SCAN+rVV10 was typically 35 to 45% narrower than by G₀W₀ in our tests."], "values": {"sites": {"C1": {"Vzz_1e21_V_per_m2": 3.34, "asymmetry": 0.37}, "C2": {"Vzz_1e21_V_per_m2": 2.44, "asymmetry": 0.48}, "C3": {"Vzz_1e21_V_per_m2": 3.1, "asymmetry": 0.09}, "C4": {"Vzz_1e21_V_per_m2": 3.28, "asymmetry": 0.09}, "C5": {"Vzz_1e21_V_per_m2": 3.19, "asymmetry": 0.11}, "C6": {"Vzz_1e21_V_per_m2": -0.29, "asymmetry": 0.64}, "C7": {"Vzz_1e21_V_per_m2": 2.96, "asymmetry": 0.2}, "C8": {"Vzz_1e21_V_per_m2": -0.45, "asymmetry": 0.5}, "C9": {"Vzz_1e21_V_per_m2": 2.88, "asymmetry": 0.14}, "C10": {"Vzz_1e21_V_per_m2": 2.87, "asymmetry": 0.14}, "C11": {"Vzz_1e21_V_per_m2": -0.4, "asymmetry": 0.59}, "C12": {"Vzz_1e21_V_per_m2": -0.31, "asymmetry": 0.31}, "C13": {"Vzz_1e21_V_per_m2": -0.53, "asymmetry": 0.67}, "H1": {"Vzz_1e21_V_per_m2": 2.67, "asymmetry": 0.05, "isotope": "2H", "quadrupole_coupling_size_MHz": 0.185, "highest_NQR_line_MHz": 0.141}, "H2": {"Vzz_1e21_V_per_m2": 2.73, "asymmetry": 0.02, "isotope": "2H", "quadrupole_coupling_size_MHz": 0.189, "highest_NQR_line_MHz": 0.142}, "H3": {"Vzz_1e21_V_per_m2": 2.76, "asymmetry": 0.02, "isotope": "2H", "quadrupole_coupling_size_MHz": 0.191, "highest_NQR_line_MHz": 0.144}, "H4": {"Vzz_1e21_V_per_m2": 2.87, "asymmetry": 0.05, "isotope": "2H", "quadrupole_coupling_size_MHz": 0.198, "highest_NQR_line_MHz": 0.151}, "H5": {"Vzz_1e21_V_per_m2": 2.75, "asymmetry": 0.02, "isotope": "2H", "quadrupole_coupling_size_MHz": 0.19, "highest_NQR_line_MHz": 0.143}, "H6": {"Vzz_1e21_V_per_m2": 2.87, "asymmetry": 0.06, "isotope": "2H", "quadrupole_coupling_size_MHz": 0.198, "highest_NQR_line_MHz": 0.151}, "H7": {"Vzz_1e21_V_per_m2": 2.7, "asymmetry": 0.02, "isotope": "2H", "quadrupole_coupling_size_MHz": 0.186, "highest_NQR_line_MHz": 0.141}, "H8": {"Vzz_1e21_V_per_m2": 2.9, "asymmetry": 0.04, "isotope": "2H", "quadrupole_coupling_size_MHz": 0.2, "highest_NQR_line_MHz": 0.152}, "H9": {"Vzz_1e21_V_per_m2": 2.77, "asymmetry": 0.01, "isotope": "2H", "quadrupole_coupling_size_MHz": 0.191, "highest_NQR_line_MHz": 0.144}, "H10": {"Vzz_1e21_V_per_m2": 2.69, "asymmetry": 0.02, "isotope": "2H", "quadrupole_coupling_size_MHz": 0.186, "highest_NQR_line_MHz": 0.14}, "H11": {"Vzz_1e21_V_per_m2": 3.22, "asymmetry": 0.19, "isotope": "2H", "quadrupole_coupling_size_MHz": 0.223, "highest_NQR_line_MHz": 0.177}, "H12": {"Vzz_1e21_V_per_m2": 2.75, "asymmetry": 0.02, "isotope": "2H", "quadrupole_coupling_size_MHz": 0.19, "highest_NQR_line_MHz": 0.143}, "H13": {"Vzz_1e21_V_per_m2": 2.86, "asymmetry": 0.07, "isotope": "2H", "quadrupole_coupling_size_MHz": 0.198, "highest_NQR_line_MHz": 0.152}, "H14": {"Vzz_1e21_V_per_m2": 2.91, "asymmetry": 0.07, "isotope": "2H", "quadrupole_coupling_size_MHz": 0.201, "highest_NQR_line_MHz": 0.154}, "H15": {"Vzz_1e21_V_per_m2": 2.68, "asymmetry": 0.02, "isotope": "2H", "quadrupole_coupling_size_MHz": 0.185, "highest_NQR_line_MHz": 0.14}, "H16": {"Vzz_1e21_V_per_m2": 2.74, "asymmetry": 0.02, "isotope": "2H", "quadrupole_coupling_size_MHz": 0.189, "highest_NQR_line_MHz": 0.143}, "H17": {"Vzz_1e21_V_per_m2": 2.71, "asymmetry": 0.02, "isotope": "2H", "quadrupole_coupling_size_MHz": 0.187, "highest_NQR_line_MHz": 0.141}, "O": {"Vzz_1e21_V_per_m2": -14.5, "asymmetry": 0.4, "isotope": "17O", "quadrupole_coupling_size_MHz": 8.99, "highest_NQR_line_MHz": 2.62}, "N": {"Vzz_1e21_V_per_m2": -7.08, "asymmetry": 0.23, "Vzz_axis": "at 86° to the line to its nearest atom, an H", "isotope": "14N", "quadrupole_coupling_size_MHz": 3.5, "highest_NQR_line_MHz": 2.82}}}, "structure": {"cell": {"a": 5.144, "b": 6.468, "c": 15.927, "beta": 91.61}, "sites": [["C", "2a", 0.0012, 0, 0.284], ["C", "2a", 0.0598, 0.177, 0.3416], ["C", "2a", 0.0772, 1.0107, 0.6076], ["C", "2a", 0.117, 0.8405, 0.6593], ["C", "2a", 0.1381, 0.5165, 0.4473], ["C", "2a", 0.1622, 0.6311, 0.044], ["C", "2a", 0.1735, 0.7232, 0.1974], ["C", "2a", 0.192, 0.8057, 0.1079], ["C", "2a", 0.2784, 0.1852, 0.3953], ["C", "2a", 0.315, 0.3537, 0.4486], ["C", "2a", 0.3402, 0.3785, 0.1515], ["C", "2a", 0.3575, 0.4577, 0.0615], ["C", "2a", 0.374, 0.5546, 0.2146], ["H", "2a", -0.0213, 0.6597, 0.2056], ["H", "2a", 0.0351, 0.0675, 0.9532], ["H", "2a", 0.0432, 0.9242, 0.0972], ["H", "2a", 0.1661, 0.6474, 0.4892], ["H", "2a", 0.1823, 0.6912, 0.9802], ["H", "2a", 0.2139, 0.1383, 0.6101], ["H", "2a", 0.1494, 0.3059, 0.1594], ["H", "2a", 0.2848, 0.8313, 0.7015], ["H", "2a", 0.3261, 0.3311, 0.0168], ["H", "2a", 0.382, 0.8807, 0.102], ["H", "2a", 0.3896, 0.9405, 0.2701], ["H", "2a", 0.3548, 0.4991, 0.2789], ["H", "2a", 0.4194, 0.0605, 0.396], ["H", "2a", 0.4837, 0.3585, 0.4908], ["H", "2a", 0.4317, 0.1226, 0.7898], ["H", "2a", 0.4455, 0.0163, 0.9483], ["H", "2a", 0.4856, 0.2578, 0.164], ["O", "2a", 0.2266, 0.4606, 0.7384], ["N", "2a", 0.205, 0.8896, 0.2583]], "relaxed_in": "r²SCAN+rVV10", "starting_structure": "a measured one from the Crystallography Open Database"}, "ground_state": {"method": "r²SCAN+rVV10", "program": "dft", "energy_above_hull_meV_per_atom": 100, "magnetic_order": "none"}, "notes_on_the_results": {"notes": ["By Löwdin's projections, N's p orbital along the axis of Vzz holds 1.59 electrons, and the two across it 1.24 each on average. These counts move charge from anions to cations, so they compare only between sites with like neighbours, and to about 0.03 electron. In our tests such counts followed large changes of a gradient, but not always those of about 10%.", "The remaining notes are on the crystal's structure and ground state.", "Its volume ends 7% smaller than in the measured structure from which it began. The calculation leaves out thermal and zero-point expansion."]}, "run_times": {"this_property": ["r²SCAN+rVV10 single point with electric field gradients (64 atoms, 72 k-points): 16 s on 16 vCPUs (AMD EPYC).", "r²SCAN+rVV10 single point (64 atoms, 72 k-points): 28 s on 16 vCPUs (AMD EPYC).", "Together these used 12 vCPU-minutes."]}}